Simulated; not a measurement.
{"formula": "MgZr3Pd4", "space_group": "I4/mmm", "property": "orbital make-up of the electronic states", "method": {"name": "r²SCAN, with Löwdin's projections of the states", "program": "our DFT code", "known_error": "In our tests on 61 crystals, our DFT code and VASP agreed within 0.05 eV on a centre and 1 point on a share nine times in ten, but another choice of orbitals often changes a share by 10 to 60% of itself, and typically moves a centre by 0.1 eV, or by 0.3 for an early metal's d and 0.7 for a metal's p."}, "notes": ["Our DFT code projects the states on free atoms' orbitals, made orthogonal by Löwdin's method, and our own script averages over energy, so counts and shares are approximate.", "A shell's centre is the mean energy of the middle 80% of its filled states, over all its element's atoms, and its marks are the means around their 10% and 90% points. Its count includes its share of the bonds, so a formally empty shell has one too.", "Energies are from the Fermi level, and states are counted down to −12 eV, or −17 for Zr 4d. A shell may have gaps between its marks, so its centre is a mean and needn't be a level. Weight in a distant band can pull a mark far out, and the centre too.", "Densities of states are of both spins, and are converged to about 5%, except beside narrow peaks and in dips. Those at the Fermi level are averaged over about 0.1 eV, so beside a steep edge they take in its tail.", "The rest of the states lies in shells that aren't named, such as most elements' outer s, or in no orbital, as between the atoms. Most metals' empty p shells aren't projected on, so their neighbours' counts and shares take in part of that weight."], "caution": "The crystal's structure or ground state is in some doubt; see the notes after the results.", "structure": {"cell": {"a": 4.507, "c": 14.111}, "sites": [["Mg", "2a", 0, 0, 0], ["Zr", "2b", 0, 0, 0.5], ["Zr", "4e", 0, 0, 0.2411], ["Pd", "8g", 0, 0.5, 0.1169]], "relaxed_in": "r²SCAN", "starting_structure": "a calculated one from the Alexandria database"}, "values": {"filled_shells": {"Zr 4d": {"electrons_per_atom": 3.0, "centre_eV": -2.35, "lower_mark_eV": -4.7, "upper_mark_eV": -0.2}, "Pd 4d": {"electrons_per_atom": 9.3, "centre_eV": -3.68, "lower_mark_eV": -4.7, "upper_mark_eV": -2.3}}, "states_at_the_fermi_level_per_eV_per_atom": 0.76, "mean_states_per_eV_per_atom_in_ranges_from_the_fermi_level": {"−1.5 to 0 eV": 0.61, "−0.3 to 0 eV": 0.86, "0 to 0.3 eV": 0.78, "0 to 1.5 eV": 0.74}, "shares_at_the_fermi_level_percent": {"Zr 4d": 61, "Pd 4d": 18, "the rest": 21}, "states_at_the_fermi_level_per_eV_per_atom_of_its_element": {"Zr 4d": 1.25, "Pd 4d": 0.27}}, "ground_state": {"method": "r²SCAN", "program": "our DFT code", "energy_above_hull_meV_per_atom": 65, "magnetic_order": "antiferromagnetic", "kind_of_order_is_decided_in_this_method": false}, "notes_on_the_results": {"notes": ["Within 1.5 eV of the Fermi level the density of states, per eV and atom and averaged over about 0.1 eV, is highest (0.95) at +0.70 eV. Within 1.5 eV of the Fermi level it is lowest (0.39) at the lower end of that range.", "The remaining notes are on the crystal's structure and ground state.", "The magnetic order is undecided, since the lowest states are too close to rank with confidence. DFT often gives a metal weak moments that the real one lacks, so this one's may not be real."]}, "run_times": {"this_property": ["Our DFT code, r²SCAN single point with density of states, 2 runs (16 atoms, 192 k-points, 1,125-point k-mesh for the density of states, spin-polarised): 45 to 52 s each on 16 vCPUs (AMD EPYC)."]}}